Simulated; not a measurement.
{"formula": "YTa2B6", "space_group": "P6/mmm", "property": "plasma frequency and Fermi velocity", "method": {"name": "r²SCAN", "program": "The DFT code and BoltzTraP2 26.3.1", "known_error": "In our tests on 28 metals, its plasma frequencies missed the measured ones by 13% in the median and were mostly too high, most of all in the magnets Fe and FeSn, at 1.7 and 2.6 times the measured."}, "notes": ["BoltzTraP2 interpolated the bands from 190 irreducible k-points. The sums over the Fermi surface are at 300 K, without spin–orbit coupling. The plasma frequency is Drude's, unscreened. All electrons are taken to have one mean free path λ, which isn't calculated. Correlations that make electrons heavier are left out."], "values": {"plasma_frequency_eV": 6.44, "rms_fermi_velocity_1e5_m_per_s": 8.87, "resistivity_times_mean_free_path_1e-16_ohm_m2": 10.8, "lowest_plasma_frequency_eV": 6.21, "highest_plasma_frequency_eV": 6.56, "resistivity_times_mean_free_path_along_best_axis_1e-16_ohm_m2": 10.7, "resistivity_times_mean_free_path_along_worst_axis_1e-16_ohm_m2": 11.1}, "structure": {"cell": {"a": 5.441, "c": 3.47}, "sites": [["Y", "1a", 0, 0, 0], ["Ta", "2c", "1/3", "2/3", 0], ["B", "6k", 0.3392, 0, 0.5]], "relaxed_in": "r²SCAN", "starting_structure": "a calculated one from the Alexandria database"}, "ground_state": {"method": "r²SCAN", "program": "dft", "energy_above_hull_meV_per_atom": 73, "magnetic_order": "none"}, "notes_on_the_results": {"notes": ["The plasma frequency is 6.56 eV in the ab plane and 6.21 along c, with a root mean square of 6.44. On their own k-mesh, these sums have 0.20 states per eV and atom at the Fermi level.", "The resistivity times λ is 10.7 × 10⁻¹⁶ Ω m² in the ab plane and 11.1 along c, with a harmonic mean of 10.8."]}, "run_times": {"this_property": ["r²SCAN single point with band energies, 2 runs (9 atoms, 539 k-points): 10 s (bands at 84 k-points) and 12 s (bands at 190 k-points) on 4 vCPUs (AMD EPYC).", "r²SCAN single point with band energies (9 atoms, 539 k-points, bands at 320 k-points): 6 s on 16 vCPUs (AMD EPYC).", "BoltzTraP2, band interpolation and Boltzmann transport, 2 runs (9 atoms, 4 bands): 10 s (84 irreducible k-points) and 13 s (190 irreducible k-points) on 4 vCPUs (AMD EPYC).", "Together these used 4.6 vCPU-minutes."]}}